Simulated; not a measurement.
{"formula": "Rb3HPo", "space_group": "Pm-3m", "property": "electric field gradients and quadrupole couplings", "method": {"name": "r²SCAN+rVV10", "program": "dft", "known_error": "In our tests on 74 crystals, 83 quadrupole couplings of various elements lay typically 10% from the measured ones, and within 25% four times in five, though small ones can be far off."}, "notes": ["The gradients are for atoms at rest. Vzz is the tensor's principal value of largest size. A coupling is the size of eQVzz/h, for the isotope's tabulated quadrupole moment Q (Stone, IAEA, INDC(NDS)-0833, 2021).", "Spin–orbit coupling is left out, which can move the gradients at and beside Po. In our tests it moved some heavy elements' by next to nothing, and Bi's in Bi₂Se₃ by over half.", "Our tests had no ²H.", "The remaining notes are on the crystal's structure and ground state.", "Nearly all the compounds of Po from which the hull is built are copies of like elements' compounds, so a missing competing phase is likelier than usual.", "Without spin–orbit coupling, the gap in r²SCAN+rVV10 of a compound of Pb, Bi or Po can be far wider than the real one, as it is in PbTe and Bi₂Te₃.", "With spin–orbit coupling a gap in r²SCAN+rVV10 is usually too narrow, so it needn't be nearer the real one than the gap without."], "values": {"sites": {"Rb": {"Vzz_1e21_V_per_m2": -3.17, "asymmetry": 0.0, "Vzz_axis": "along ⟨100⟩ (towards a neighbouring H)", "isotope": "87Rb", "quadrupole_coupling_size_MHz": 10.2, "highest_NQR_line_MHz": 5.12}, "H": {"Vzz_1e21_V_per_m2": 0.0}, "Po": {"Vzz_1e21_V_per_m2": 0.0}}}, "structure": {"cell": {"a": 5.623}, "sites": [["Rb", "3c", 0, 0.5, 0.5], ["H", "1b", 0.5, 0.5, 0.5], ["Po", "1a", 0, 0, 0]], "relaxed_in": "r²SCAN+rVV10", "starting_structure": "a guess, made by putting other elements into another crystal's structure, with its cell estimated from like compounds, by learned potentials and a fit to DFT's volumes"}, "ground_state": {"method": "r²SCAN+rVV10", "program": "dft", "energy_above_hull_meV_per_atom": 0, "magnetic_order": "none"}, "notes_on_the_results": {"notes": ["Among the atoms of Rb, Vzz lies along 3 different directions."]}, "run_times": {"this_property": ["r²SCAN+rVV10 single point with electric field gradients (5 atoms, 256 k-points): 11 s on 4 vCPUs (Intel Xeon)."]}}